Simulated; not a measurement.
{"material": "Fddd TiSi₂(010) on Pm-3m ScPd₃(111)", "family": "joints between two conductors", "design": {"substrate": "ScPd3", "film": "TiSi2", "fit": 1}, "method": "One abrupt interface between two stoichiometric slabs in vacuum, at 0 K, with the film strained to the substrate. Indices are on the axes of each space group's standard setting. Each crystal was relaxed beforehand in r²SCAN+rVV10 in VASP. The learned potential PET-MAD ranked its faces and endings, and with D3 chose the arrangement, and but for magnetic metals and some other magnets set the film's thinning and inner displacements and each slab's far face, which DFT holds as they are. r²SCAN+rVV10 in our DFT code (PAW, 480 eV, dipole correction) relaxed up to 6 Å on each side of the interface, and the same atoms of each slab alone, for up to three pairs of endings. The values are those of the pair with the highest work of separation less the cost of its two cuts, which is the potential's less what the bare slabs gain in DFT.", "check_against_measurements": {"summary": "The works were compared with published values for 30 pairs. The 6 pairs of solid elements, whose values rest on estimated surface energies, were 0.27 J/m² off (root mean square), but the 24 of a metal on a carbide, nitride or boride, mostly measured as liquid drops and then raised by 28% (the median by which the solid metals' calculated surface energies exceed their liquids' measured surface tensions), were 1.3 J/m² too high on average, and their differences hardly beat predicting none (1.15 against 1.26 J/m²). The work functions of 41 faces, nearly all of elements, were 0.31 eV off, and 0.11 eV too low on average. Works between other compounds, and the distance, are unchecked. About a fifth of the library was added after this comparison: most of its magnets, ordered alloys and semimetals, every crystal of over 24 atoms, and those with Pr, Nd or a noble gas.", "properties": {"work of separation": {"bar": "missed, with an error in a change of 1.18 J/m², against a bar of 0.45 and 1.44 for predicting no change", "least_change_taken_as_resolved": "1.45 J/m²"}, "contact potential": {"bar": "missed, with an error in a change of 0.41 eV, against a bar of 0.30 and 0.82 for predicting no change", "least_change_taken_as_resolved": "0.45 eV"}}}, "warnings": ["Nothing tests how far the two crystals would react in time, or whether this interface could be grown. Other faces, endings or oxygen contents can give very different values."], "substrate": {"formula": "ScPd3", "space_group": "Pm-3m", "lattice_lengths_A": [3.966, 3.966, 3.966], "face": "(111)", "cells_in_the_ending": 1, "outer_planes_before_relaxing": "ScPd₃, ScPd₃ at 2.3 Å", "on_the_relaxed_bare_face": "each element's outermost atom lies at a depth of 0.0 Å for Pd and 0.1 Å for Sc", "bare_work_function_eV": 4.52}, "film": {"formula": "TiSi2", "space_group": "Fddd", "lattice_lengths_A": [4.777, 8.226, 8.508], "face": "(010)", "cells_in_the_ending": 1, "outer_planes_before_relaxing": "Si, Ti at 0.7 Å, Si at 1.4 Å, Si at 2.1 Å", "on_the_relaxed_bare_face": "each element's outermost atom lies at a depth of 0.0 Å for Si and 0.6 Å for Ti", "note": "The lattice lengths are the unstrained crystal's, and the bare levels the strained film's.", "bare_work_function_eV": 4.6}, "fit": "4 cells of TiSi₂(010) on 3 of ScPd₃(111), with [10-1] along [1-21], in 81.7 Å² and 144 atoms; the film is strained by +1.7% and −1.1% in the plane and +0.3% along its normal", "values": {"work_of_separation_J_per_m2": 3.5, "shortest_distance_across_A": 2.31, "contact_potential_eV": 0.08}, "standard_errors": {}, "definitions": {"work_of_separation_J_per_m2": "The energy to part the interface into two relaxed slabs, with the film still strained.", "shortest_distance_across_A": "The shortest distance between an atom of the substrate and one of the film.", "contact_potential_eV": "The film's work function less the substrate's, on the bare faces that join."}, "search": ["the learned potential PET-MAD, with D3's dispersion, relaxed 32 placings, and has a work of separation of 3.54 J/m² for this one", "ScPd₃ ends, before relaxing and in one cell of its face, in ScPd₃, ScPd₃ at 2.3 Å", "TiSi₂ ends, before relaxing and in one cell of its face, in Si, Ti at 0.7 Å, Si at 1.4 Å, Si at 2.1 Å"], "other_endings": [], "bonding": "shortest distance across 2.31 Å (Si–Pd, the film's atom first); contacts within 1.17 times their covalent radii and 0.7 Å of both atoms' shortest: Si–Pd 14.7 per nm² at 2.31–2.63 Å, Si–Sc 3.7 per nm² at 2.66–3.02 Å, Ti–Pd 11.0 per nm² at 2.73–3.14 Å, Ti–Sc 3.7 per nm² at 3.08–3.37 Å", "structure": {"cell_A": [[0.0, 9.714, 0.0], [-8.413, -4.857, 0.0], [0.0, 0.0, 38.4]], "symbols": "Sc Pd Pd Pd Sc Pd Pd Pd Sc Pd Pd Pd Sc Pd Pd Pd Sc Pd Pd Pd Sc Pd Pd Pd Sc Pd Pd Pd Sc Pd Pd Pd Sc Pd Pd Pd Sc Pd Pd Pd Sc Pd Pd Pd Sc Pd Pd Pd Sc Pd Pd Pd Sc Pd Pd Pd Sc Pd Pd Pd Sc Pd Pd Pd Sc Pd Pd Pd Sc Pd Pd Pd Si Ti Si Si Ti Si Si Ti Si Si Ti Si Si Ti Si Si Ti Si Si Ti Si Si Ti Si Si Ti Si Si Ti Si Si Ti Si Si Ti Si Si Ti Si Si Ti Si Si Ti Si Si Ti Si Si Ti Si Si Ti Si Si Ti Si Si Ti Si Si Ti Si Si Ti Si Si Ti Si Si Ti Si", "substrate_atoms": 72, "positions_from_the_learned_potential_A": [[-2.81, 1.62, 7.03], [-7.0, 4.04, 6.95], [-5.61, 1.64, 6.95], [-4.23, 4.04, 6.95], [-5.61, 3.24, 9.18], [-1.4, 0.81, 9.21], [-2.81, 3.24, 9.21], [-4.21, 0.81, 9.21], [-0.0, 0.0, 11.49], [-4.21, 2.43, 11.49], [-2.8, -0.0, 11.49], [-7.01, 2.43, 11.49], [-2.8, 1.62, 13.78], [-7.01, 4.05, 13.78], [-5.61, 1.62, 13.78], [-4.21, 4.05, 13.78], [-5.63, 3.26, 16.07], [-1.42, 0.78, 16.08], [-2.78, 3.24, 16.05], [-4.17, 0.81, 16.03], [-5.61, 0.1, 18.05], [-4.11, 2.37, 18.29], [-5.62, 4.89, 18.36], [-1.41, 2.38, 18.31], [-5.61, -3.23, 7.03], [-1.39, 4.04, 6.95], [-0.0, 1.64, 6.95], [-7.03, -0.82, 6.95], [-0.01, 3.24, 9.18], [-4.21, 5.67, 9.21], [-5.61, -1.61, 9.21], [-7.01, -4.04, 9.21], [-2.8, 4.86, 11.49], [-7.01, -2.43, 11.49], [-5.61, 4.86, 11.49], [-1.4, 2.43, 11.49], [-5.61, -3.24, 13.78], [-1.4, 4.05, 13.78], [-0.0, 1.62, 13.78], [-7.01, -0.81, 13.78], [-8.38, -1.64, 16.02], [-4.2, 5.65, 16.07], [-5.62, -1.64, 16.06], [-7.02, -4.03, 16.1], [-0.08, 9.65, 18.2], [-6.91, -2.42, 18.6], [-8.37, -0.04, 18.33], [-4.2, 7.2, 18.36], [-0.0, 6.48, 7.03], [-4.19, -0.82, 6.95], [-2.81, 6.5, 6.95], [-1.43, -0.82, 6.95], [-2.81, -1.62, 9.18], [-7.01, 0.81, 9.21], [-0.0, 8.1, 9.21], [-1.41, 5.67, 9.21], [-5.61, 0.0, 11.49], [-1.4, 7.29, 11.49], [0.0, 4.86, 11.49], [-4.21, 7.29, 11.49], [0.0, 6.48, 13.78], [-4.21, -0.81, 13.78], [-2.8, 6.48, 13.78], [-1.4, 8.9, 13.78], [-2.83, -1.62, 16.05], [-7.03, 0.85, 16.04], [-8.4, 3.23, 16.07], [-1.4, 5.65, 16.06], [-2.78, 4.84, 18.34], [-1.39, 7.29, 18.3], [-2.87, -0.02, 18.86], [-6.98, 2.43, 18.93], [-3.02, 1.61, 31.45], [-4.75, -1.33, 30.85], [-4.85, 1.11, 30.02], [-2.67, -0.1, 29.67], [-2.68, 2.34, 28.85], [-4.79, -1.32, 28.1], [-4.78, 1.12, 27.51], [-2.68, -0.1, 26.82], [-2.68, 2.33, 26.11], [-4.78, -1.31, 25.47], [-4.78, 1.12, 24.74], [-2.67, -0.09, 24.04], [-2.7, 2.33, 23.45], [-4.76, -1.3, 22.78], [-0.64, 3.59, 22.01], [-2.64, -0.06, 21.38], [-2.69, 2.35, 20.7], [-4.75, -1.14, 20.23], [-3.02, 6.46, 31.45], [-4.75, 3.52, 30.85], [-4.85, 5.97, 30.02], [-2.67, 4.76, 29.67], [-2.68, 7.2, 28.85], [-4.79, 3.54, 28.1], [-4.78, 5.97, 27.51], [-2.68, 4.76, 26.82], [-2.68, 7.19, 26.11], [-4.78, 3.55, 25.47], [-4.77, 5.97, 24.77], [-2.69, 4.76, 24.02], [-2.67, 7.19, 23.47], [-4.79, 3.55, 22.72], [-0.57, 8.42, 21.9], [-2.69, 4.78, 21.33], [-2.7, 7.22, 20.73], [-4.91, 3.49, 20.15], [-7.22, -0.82, 31.45], [-0.54, 1.09, 30.85], [-0.65, 3.54, 30.02], [-6.88, -2.52, 29.67], [-6.88, -0.09, 28.85], [-0.58, 1.11, 28.1], [-0.57, 3.55, 27.51], [-6.88, -2.52, 26.82], [-6.88, -0.1, 26.11], [-0.57, 1.12, 25.47], [-0.59, 3.55, 24.75], [-6.89, -2.52, 24.14], [-6.89, -0.08, 23.49], [-0.57, 1.12, 22.72], [-4.8, 1.11, 21.89], [-6.73, -2.5, 21.69], [-6.96, -0.14, 20.79], [-0.15, 1.98, 20.23], [-7.22, 4.04, 31.45], [-0.54, 5.95, 30.85], [-0.65, 8.4, 30.02], [-6.88, 2.33, 29.67], [-6.88, 4.77, 28.85], [-0.58, 5.97, 28.1], [-0.57, 8.4, 27.51], [-6.88, 2.33, 26.82], [-6.88, 4.76, 26.11], [-0.57, 5.97, 25.47], [-0.58, 8.41, 24.75], [-6.89, 2.34, 24.06], [-6.88, 4.77, 23.51], [-0.58, 5.99, 22.73], [-4.73, 5.97, 21.94], [-6.87, 2.33, 21.46], [-6.9, 4.84, 20.85], [-0.47, 6.24, 20.17]], "relaxed_positions_A": [[-2.81, 1.62, 7.03], [-7.0, 4.04, 6.95], [-5.61, 1.64, 6.95], [-4.23, 4.04, 6.95], [-5.61, 3.24, 9.18], [-1.4, 0.81, 9.21], [-2.81, 3.24, 9.21], [-4.21, 0.81, 9.21], [0.0, 0.0, 11.49], [-4.21, 2.43, 11.49], [-2.8, 0.0, 11.49], [-7.01, 2.43, 11.49], [-2.8, 1.62, 13.78], [-7.01, 4.05, 13.78], [-5.61, 1.62, 13.78], [-4.21, 4.05, 13.78], [-5.62, 3.26, 16.04], [-1.42, 0.79, 16.1], [-2.77, 3.24, 16.06], [-4.16, 0.81, 16.04], [-5.59, 0.1, 18.07], [-4.1, 2.39, 18.29], [-5.6, 4.89, 18.38], [-1.39, 2.4, 18.33], [-5.61, -3.23, 7.03], [-1.39, 4.04, 6.95], [-0.0, 1.64, 6.95], [-7.03, -0.82, 6.95], [-0.01, 3.24, 9.18], [-4.21, 5.67, 9.21], [-5.61, -1.61, 9.21], [-7.01, -4.04, 9.21], [-2.8, 4.86, 11.49], [-7.01, -2.43, 11.49], [-5.61, 4.86, 11.49], [-1.4, 2.43, 11.49], [-5.61, -3.24, 13.78], [-1.4, 4.05, 13.78], [0.0, 1.62, 13.78], [-7.01, -0.81, 13.78], [-8.37, -1.63, 16.0], [-4.19, 5.65, 16.08], [-5.62, -1.64, 16.08], [-7.01, -4.03, 16.13], [-0.06, 9.63, 18.18], [-6.92, -2.4, 18.65], [-8.34, -0.01, 18.35], [-4.19, 7.22, 18.36], [-0.0, 6.48, 7.03], [-4.19, -0.82, 6.95], [-2.81, 6.5, 6.95], [-1.43, -0.82, 6.95], [-2.81, -1.62, 9.18], [-7.01, 0.81, 9.21], [-0.0, 8.1, 9.21], [-1.41, 5.67, 9.21], [-5.61, 0.0, 11.49], [-1.4, 7.29, 11.49], [0.0, 4.86, 11.49], [-4.21, 7.29, 11.49], [0.0, 6.48, 13.78], [-4.21, -0.81, 13.78], [-2.8, 6.48, 13.78], [-1.4, 8.9, 13.78], [-2.82, -1.62, 16.02], [-7.02, 0.85, 16.06], [-8.39, 3.23, 16.08], [-1.4, 5.65, 16.07], [-2.76, 4.85, 18.34], [-1.4, 7.27, 18.31], [-2.86, -0.02, 18.83], [-6.97, 2.45, 18.89], [-3.02, 1.6, 31.52], [-4.75, -1.34, 30.92], [-4.86, 1.11, 30.09], [-2.68, -0.1, 29.74], [-2.68, 2.34, 28.93], [-4.8, -1.32, 28.18], [-4.78, 1.11, 27.58], [-2.68, -0.1, 26.89], [-2.68, 2.33, 26.18], [-4.79, -1.32, 25.55], [-4.79, 1.11, 24.79], [-2.68, -0.09, 24.1], [-2.7, 2.33, 23.5], [-4.78, -1.31, 22.82], [-0.66, 3.56, 22.07], [-2.65, -0.07, 21.37], [-2.7, 2.34, 20.72], [-4.76, -1.17, 20.25], [-3.02, 6.46, 31.52], [-4.75, 3.52, 30.92], [-4.86, 5.96, 30.09], [-2.68, 4.76, 29.74], [-2.68, 7.2, 28.93], [-4.8, 3.53, 28.18], [-4.78, 5.97, 27.58], [-2.68, 4.76, 26.89], [-2.68, 7.18, 26.18], [-4.79, 3.54, 25.55], [-4.78, 5.97, 24.8], [-2.69, 4.76, 24.09], [-2.68, 7.18, 23.51], [-4.8, 3.54, 22.76], [-0.59, 8.39, 22.01], [-2.68, 4.77, 21.35], [-2.71, 7.21, 20.75], [-4.91, 3.49, 20.14], [-7.23, -0.83, 31.52], [-0.55, 1.09, 30.92], [-0.65, 3.53, 30.09], [-6.89, -2.53, 29.74], [-6.89, -0.09, 28.93], [-0.59, 1.1, 28.18], [-0.58, 3.54, 27.58], [-6.89, -2.53, 26.89], [-6.89, -0.1, 26.18], [-0.58, 1.11, 25.55], [-0.59, 3.54, 24.79], [-6.89, -2.52, 24.17], [-6.89, -0.09, 23.53], [-0.58, 1.11, 22.77], [-4.8, 1.09, 21.98], [-6.75, -2.52, 21.68], [-6.98, -0.17, 20.8], [-0.17, 1.91, 20.25], [-7.23, 4.03, 31.52], [-0.55, 5.95, 30.92], [-0.65, 8.39, 30.09], [-6.89, 2.33, 29.74], [-6.89, 4.77, 28.93], [-0.59, 5.96, 28.18], [-0.58, 8.4, 27.58], [-6.89, 2.33, 26.89], [-6.89, 4.75, 26.18], [-0.58, 5.97, 25.55], [-0.58, 8.4, 24.78], [-6.89, 2.33, 24.11], [-6.89, 4.76, 23.55], [-0.58, 5.97, 22.78], [-4.72, 5.95, 22.03], [-6.87, 2.33, 21.44], [-6.9, 4.83, 20.87], [-0.45, 6.28, 20.18]], "largest_force_eV_per_A": 0.041}, "run_times": ["structure search with the learned potential PET-MAD and D3 (144 atoms): 309 s on 16 vCPUs (AMD EPYC).", "r²SCAN+rVV10 relaxation of a slab in our DFT code, 3 runs (72 to 144 atoms): 56 to 291 s each on 16 vCPUs (AMD EPYC).", "r²SCAN+rVV10 single point of a slab in our DFT code, 3 runs (72 to 144 atoms): 24 to 240 s each on 16 vCPUs (AMD EPYC)."]}